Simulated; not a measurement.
{"material": "amorphous Ge₂₂Sb₂₂Se₃₄Te₂₂", "nominal_atomic_percent": {"Ge": 22.0, "Sb": 22.0, "Se": 34.0, "Te": 22.0}, "how_its_cells_were_made": "A learned potential (a NEP) cooled 6 melts of about 100 atoms (starting temperature 1200 K) at 0.7 K/ps, under 0.3 GPa, and another, PET-MAD, annealed them. VASP, in r²SCAN+rVV10 without spin, then relaxed each glass's atoms and volume at 0 K. The melts were cooled under a load, which was chosen to bring six trial glasses near their measured densities. So fast a quench leaves more disorder than a real glass has, and the composition may really crystallise or unmix.", "cell": "Number 3 of 6. One cell's values scatter about the glass's.", "atoms_in_the_cell": {"Ge": 22, "Sb": 22, "Se": 34, "Te": 22}, "structure": {"method": "A learned potential's quench, last relaxed in r²SCAN+rVV10 by our DFT code.", "cubic_cell_side_angstrom": 14.627, "positions_angstrom": {"Ge": [[9.42, 4.15, 2.04], [9.84, 13.27, 14.44], [7.67, 10.67, 14.52], [4.27, 4.24, 7.26], [2.02, 2.36, 3.33], [12.15, 3.63, 5.47], [14.58, 3.38, 0.63], [3.28, 10.83, 12.3], [2.36, 12.96, 3.05], [4.61, 10.59, 5.13], [9.82, 3.39, 6.45], [11.94, 6.77, 2.56], [13.09, 0.78, 7.63], [3.47, 2.81, 1.29], [7.27, 9.53, 3.37], [12.9, 9.38, 5.21], [12.15, 1.1, 0.72], [1.14, 11.65, 14.23], [0.36, 9.66, 10.64], [0.21, 9.25, 2.15], [0.09, 3.77, 6.26], [9.02, 1.4, 12.36]], "Sb": [[5.11, 4.19, 12.23], [6.5, 2.48, 4.16], [7.68, 6.59, 6.95], [2.74, 6.35, 9.38], [1.84, 12.0, 10.43], [1.05, 12.14, 5.39], [1.49, 1.71, 9.58], [2.73, 0.39, 13.57], [11.36, 4.57, 13.62], [13.51, 7.0, 8.32], [12.42, 11.31, 7.17], [6.5, 7.89, 12.3], [11.15, 8.47, 14.01], [6.41, 13.28, 3.06], [7.05, 13.23, 11.51], [8.75, 10.22, 7.35], [2.63, 6.09, 0.87], [14.3, 12.81, 12.25], [5.13, 0.01, 7.45], [8.45, 5.14, 10.85], [9.38, 14.5, 6.76], [5.26, 6.78, 3.81]], "Se": [[9.81, 5.45, 7.85], [8.24, 0.42, 3.83], [12.27, 13.4, 0.04], [10.2, 3.09, 11.13], [7.44, 13.35, 8.13], [3.45, 12.41, 14.24], [6.8, 1.19, 11.55], [6.87, 11.49, 5.03], [6.68, 12.83, 14.08], [1.06, 6.02, 7.22], [4.88, 4.79, 1.2], [10.95, 9.69, 8.56], [7.61, 8.28, 8.88], [12.71, 1.16, 5.33], [6.16, 4.31, 9.84], [13.03, 10.59, 11.74], [9.79, 13.78, 11.9], [4.19, 6.64, 12.28], [7.47, 4.91, 13.29], [14.55, 9.38, 8.22], [8.53, 4.35, 4.46], [9.11, 10.11, 12.76], [2.15, 3.3, 13.91], [12.98, 2.5, 13.24], [4.01, 11.11, 2.9], [3.31, 7.92, 2.55], [8.71, 11.07, 2.03], [0.35, 14.13, 8.2], [2.52, 4.11, 10.58], [4.79, 1.01, 0.38], [4.23, 4.56, 4.79], [4.8, 8.34, 5.92], [0.31, 11.75, 1.83], [1.86, 9.42, 13.67]], "Te": [[12.61, 6.8, 5.56], [0.92, 9.34, 4.83], [11.21, 14.22, 8.93], [5.84, 8.87, 0.2], [1.06, 4.86, 2.98], [11.16, 6.76, 11.74], [5.17, 9.97, 10.81], [4.43, 0.07, 4.59], [12.18, 9.69, 2.68], [9.13, 8.41, 5.1], [0.56, 7.08, 11.12], [9.47, 7.04, 1.29], [0.47, 0.85, 1.63], [2.63, 2.03, 7.06], [10.36, 12.2, 5.34], [9.17, 1.37, 0.32], [6.54, 2.56, 7.03], [13.58, 3.15, 8.69], [13.34, 6.42, 0.19], [11.95, 3.77, 2.79], [3.26, 11.68, 7.06], [3.87, 14.41, 10.84]]}}, "density": {"method": "The volume that VASP's r²SCAN+rVV10 gave after the learned potential's quench.", "known_error": "It was about 4% under the measured density in 32 chalcogenide glasses and films.", "g_per_cm3": 5.18}, "thermal_conductivity": {"method": "Calculated by the harmonic theory of Allen and Feldman, in r²SCAN+rVV10 without spin, by our plane-wave PAW DFT code. That relaxed the cell's atoms again at its volume, to 0.003 eV/Å, and found its force constants by perturbation theory, at 300 eV and Γ. They were interpolated to 4×4×4 wavevectors, with the long-ranged forces of the Born charges. A mode's diffusivity sums its couplings to the others by the heat flux, and we gave that sum's delta function a Gaussian's standard deviation of 0.33 meV, which is four spacings of the lower half of the modes. The modes have Bose–Einstein statistics, and the structure is frozen at every temperature. Anharmonicity, the long free paths of sound waves, any electrons' heat and a film's interfaces are left out.", "known_error": "It usually reads low, and it failed its check on changes. For about 35 chalcogenide glasses and films at room temperature, it gave a median of about 0.75 of the measured value, and 0.6 to 1.15 for eight in ten. Most bulk selenides read about 0.7, as did Ge₂Sb₂Te₅, the best-measured film, while one laboratory's films and two Te-rich glasses mostly read high. It followed the changes among bulk Ge–Ga–Se glasses, but among like tellurides it did worse than assuming none. Other temperatures are unchecked, and many such glasses soften or crystallise below 600 K.", "at_300_k_w_per_m_k": 0.16, "along_x_y_and_z_at_300_k_w_per_m_k": [0.162, 0.19, 0.127], "by_temperature_w_per_m_k": {"100 K": 0.147, "150 K": 0.155, "200 K": 0.158, "250 K": 0.159, "300 K": 0.16, "400 K": 0.161, "500 K": 0.161, "600 K": 0.161}}, "dielectric_response": {"method": "Perturbation theory in r²SCAN+rVV10 by our DFT code, on one shifted k-point, with the ions' part from the harmonic modes at Γ. One soft mode can dominate that part in a cell.", "known_error": "These weren't checked against measurements, and defect levels in a quenched cell's gap can inflate them. In 99 chalcogenide cells the electronic constant was a median 6% above that of a method in VASP, and the static one 9%. In this cell, the program warned that the k-points may be too few for this response.", "electronic_dielectric_constant": 13.9, "static_dielectric_constant": 42.4, "mean_born_charges_e": {"Ge": 1.95, "Sb": 3.28, "Se": -2.23, "Te": -1.79}}, "run_times": ["r²SCAN+rVV10 relaxation, perturbation theory with a field and Allen–Feldman sums in our DFT code (100 atoms): 1,038 s on 16 vCPUs (AMD EPYC)."]}